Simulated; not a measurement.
{"formula": "ZrNb2Te6", "space_group": "C2/m", "property": "Bader charges", "method": {"name": "r²SCAN+rVV10, with Bader's analysis of the density", "program": "our DFT code", "known_error": "In our tests on over 100 crystals, our DFT code's and VASP's mean charges of an element differed by 0.01 e in the median, and by about 0.3 e at most, in perchlorates, where our DFT code's match a calculation with all the electrons."}, "notes": ["Sites are numbered by element in the order of the structure's list, and are given only where an element's atoms differ by 0.05 e or more.", "A Bader charge is not an oxidation state: in a salt it's usually smaller, and in an alloy it also counts how the atoms share the space.", "Our own script averages the atoms' charges, and gives any maximum of the density on a bond between two like atoms of a non-metal or metalloid to those atoms.", "Electrons between the atoms, as in an electride, count as an atom's unless the density has a maximum there.", "The values leave out spin–orbit coupling."], "caution": "The crystal's structure or ground state is in some doubt; see the notes after the results.", "values": {"mean_charges_e": {"Zr": 1.57, "Nb": 1.23, "Te": -0.67}, "charges_of_unlike_sites_e": {"Te1": -0.68, "Te2": -0.57, "Te3": -0.77}, "mean_basin_volumes_Å3": {"Zr": 15.0, "Nb": 15.8, "Te": 34.3}}, "structure": {"cell": {"a": 14.952, "b": 3.741, "c": 9.527, "beta": 108.56}, "sites": [["Zr", "2a", 0, 0, 0], ["Nb", "4i", 0.3534, 0, 0.6986], ["Te", "4i", 0.0116, 0, 0.3123], ["Te", "4i", 0.2984, 0, 0.3764], ["Te", "4i", 0.3492, 0, 0.9816]], "relaxed_in": "r²SCAN+rVV10", "starting_structure": "a calculated one, made by putting other elements into a structure from the Materials Project or the Crystallography Open Database and relaxing it with the learned potential PET-OMat"}, "ground_state": {"method": "r²SCAN+rVV10", "program": "our DFT code", "energy_above_hull_meV_per_atom": 58, "magnetic_order": "antiferromagnetic"}, "notes_on_the_results": {"notes": ["The remaining notes are on the crystal's structure and ground state.", "Only some starts reach its moments, and DFT often gives such a metal moments that the real one lacks, so this one's may not be real."]}, "run_times": {"this_property": ["Our DFT code, r²SCAN+rVV10 single point with Bader charges (18 atoms, 240 k-points, spin-polarised): 3.1 min on 16 vCPUs (AMD EPYC)."]}}